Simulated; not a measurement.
{"formula": "NiP2", "space_group": "C2/c", "property": "Seebeck coefficient against doping and temperature", "of": {"carriers": "holes"}, "method": {"name": "Boltzmann equation at a constant relaxation time, on r²SCAN's bands with spin–orbit coupling", "program": "The DFT code and BoltzTraP2 26.3.1", "known_error": "In our tests on 18 doped crystals with gaps under 1 eV in r²SCAN, it missed 76 measured coefficients by 24 μV/K in the median, and nine in ten by under 100."}, "notes": ["BoltzTraP2 interpolated the bands from 651 k-points that symmetry leaves distinct, and misses further points near the edges by about 1 meV.", "The undoped values hang on the gap, and the coefficient above all on the assumption that electrons and holes have the same relaxation time. At 300 K they hold only for a perfect crystal, since a real one's defects can outnumber so few carriers. At 300 K the coefficient can be tens of μV/K off, since the sums count no state over 18 kT from the Fermi level.", "Each mass is that of one parabolic band with as many holes and the same conductivity or Seebeck coefficient. Those are of the holes alone, and count the undoped crystal's own among them.", "While one sign of carrier conducts, the coefficient depends on how the relaxation time changes with energy, and not on its length. The second set of values has scattering in proportion to the density of states, which in doped crystals missed measurements by more, nearly always falling short, and sometimes had the wrong sign.", "Doping only moves the Fermi level in the static crystal's bands, which is crude at 10²¹ per cm³. Phonon drag and polarons are left out, and whether the crystal can be so doped or so heated isn't calculated.", "The remaining notes are on the crystal's structure and ground state.", "A real form can lie above another if it is made at high pressure or temperature. DFT can also misrank two forms, as r²SCAN puts rutile above anatase, and hcp Co above bcc."], "caution": "Some of these results are doubtful; see the notes after them.", "values": {"net_doping_per_cm3": [1e+18, 1e+19, 1e+20, 1e+21], "seebeck_coefficient_microvolt_per_K": {"300 K": [667, 469, 274, 105], "600 K": [-81, 475, 354, 165], "900 K": [-167, -71, 332, 199]}, "seebeck_coefficient_with_scattering_by_density_of_states_microvolt_per_K": {"300 K": [610, 414, 220, 67], "600 K": [-414, -130, 295, 131], "900 K": [-269, -283, -72, 163]}, "seebeck_coefficient_by_axis_microvolt_per_K": {"best conducting": {"300 K": [661, 463, 268, 99], "600 K": [-61, 482, 347, 158], "900 K": [-156, -51, 338, 192]}, "second": {"300 K": [700, 503, 307, 162], "600 K": [-162, 370, 407, 206], "900 K": [-197, -145, 263, 226]}, "third": {"300 K": [749, 551, 354, 127], "600 K": [-122, 509, 386, 197], "900 K": [-201, -100, 357, 238]}}, "conductivity_over_relaxation_time_1e18_per_ohm_m_s": {"300 K": [0.048, 0.48, 4.6, 36], "600 K": [0.18, 0.37, 3.4, 30], "900 K": [1.7, 1.5, 3.0, 25]}, "conductivity_over_relaxation_time_by_axis_1e18_per_ohm_m_s": {"best conducting": {"300 K": [0.13, 1.3, 12, 93], "600 K": [0.43, 0.94, 8.6, 74], "900 K": [3.8, 3.4, 7.2, 60]}, "second": {"300 K": [0.008, 0.08, 0.79, 7.6], "600 K": [0.078, 0.091, 0.75, 7.8], "900 K": [0.84, 0.73, 0.87, 7.3]}, "third": {"300 K": [0.0058, 0.059, 0.61, 7.5], "600 K": [0.046, 0.081, 0.74, 7.1], "900 K": [0.48, 0.42, 0.8, 6.9]}}, "undoped_seebeck_coefficient_microvolt_per_K": {"300 K": -362, "600 K": -225, "900 K": -176}, "undoped_seebeck_coefficient_with_scattering_by_density_of_states_microvolt_per_K": {"300 K": -791, "600 K": -398, "900 K": -268}, "undoped_seebeck_coefficient_by_axis_microvolt_per_K": {"best conducting": {"300 K": -322, "600 K": -219, "900 K": -165}, "second": {"300 K": -456, "600 K": -237, "900 K": -203}, "third": {"300 K": -603, "600 K": -258, "900 K": -210}}, "undoped_conductivity_over_relaxation_time_1e18_per_ohm_m_s": {"300 K": 0.00072, "600 K": 0.21, "900 K": 1.7}, "undoped_conductivity_over_relaxation_time_by_axis_1e18_per_ohm_m_s": {"best conducting": {"300 K": 0.0017, "600 K": 0.49, "900 K": 3.8}, "second": {"300 K": 0.00029, "600 K": 0.092, "900 K": 0.86}, "third": {"300 K": 0.00017, "600 K": 0.055, "900 K": 0.49}}, "undoped_carriers_of_each_sign_per_cm3": {"300 K": 3800000000000000.0, "600 K": 1.4e+18, "900 K": 1.4e+19}, "fermi_level_below_the_valence_band_top_eV": {"300 K": [-0.14, -0.08, -0.02, 0.06], "600 K": [-0.31, -0.22, -0.1, 0.03], "900 K": [-0.36, -0.33, -0.2, -0.01]}, "conductivity_mass_in_electron_masses": {"300 K": [0.59, 0.59, 0.61, 0.78], "600 K": [0.82, 0.83, 0.84, 0.95], "900 K": [1.0, 1.0, 1.0, 1.1]}, "seebeck_mass_in_electron_masses": {"300 K": [3.8, 3.8, 3.8, 3.8], "600 K": [3.7, 3.7, 3.7, 3.5], "900 K": [3.3, 3.3, 3.3, 3.2]}, "highest_power_factor_over_relaxation_time_1e10_W_per_m_K2_s": {"300 K": 46, "600 K": 81, "900 K": 99}, "doping_at_that_power_factor_per_cm3": {"300 K": 4e+20, "600 K": 9e+20, "900 K": 1e+21}, "seebeck_coefficient_at_that_power_factor_microvolt_per_K": {"300 K": 163, "600 K": 177, "900 K": 199}, "gap_of_these_bands_eV": 0.49}, "structure": {"cell": {"a": 6.472, "b": 5.574, "c": 5.596, "beta": 119.16}, "sites": [["Ni", "4c", 0.25, 0.25, 0], ["P", "8f", 0.1953, 0.115, 0.3332]], "relaxed_in": "r²SCAN", "starting_structure": "a measured one from the Crystallography Open Database"}, "ground_state": {"method": "r²SCAN", "program": "dft", "energy_above_hull_meV_per_atom": 20, "magnetic_order": "none"}, "notes_on_the_results": {"notes": ["The undoped crystal's own electrons and holes change the coefficient by 10 μV/K or more up to 10¹⁹ per cm³ at 600 K and up to 10²⁰ at 900 K, and the second set's often at heavier doping and lower temperature too. Those values, of which some even have their sign reversed, hang on the gap, and on giving electrons and holes the same relaxation time. r²SCAN usually makes a gap too narrow.", "The bands have a gap of 0.49 eV, against a gap of 0.49 eV without spin–orbit coupling.", "Within 0.3 eV of their top, the valence bands have maxima at a point near k = (0.45, 0.2, −0.43) (2 valleys). Here k is in the reciprocal axes of the conventional cell. Valleys with a barrier of under 15 meV between them count as one.", "The values without an axis are for grains of all orientations side by side. In so low a symmetry the axes are the conductivity's principal ones, which are found anew at each doping and temperature. It can conduct under 5% as well along the third as it does at best, so the coefficient there is of little use, and a few carriers of the other sign can set it.", "The highest power factor is sought among the dopings of 10¹⁷ to 10²¹ per cm³ that give the coefficient the carriers' own sign, and leave the Fermi level within 0.5 eV of the gap. At 900 K it is still rising at one of those limits.", "The remaining notes are on the crystal's structure and ground state.", "The crystal lies 20 meV per atom above another structure of this formula, one built by analogy with a form of CoP₂, in space group Pnnm.", "In r²SCAN, a gap as narrow as this crystal's is often half the real one, or less."]}, "run_times": {"this_property": ["r²SCAN+SOC single point with band energies, 3 runs (6 atoms, 216 k-points): from 10 s (bands at 128 k-points) to 16 s (bands at 263 k-points) on 16 vCPUs (AMD EPYC), summing to 41 s.", "BoltzTraP2, band interpolation and Boltzmann transport (6 atoms, 7 bands, 651 irreducible k-points): 11 s on 4 vCPUs (AMD EPYC).", "BoltzTraP2, band interpolation and search for valleys (6 atoms, 7 bands, 651 irreducible k-points): 8 s on 4 vCPUs (AMD EPYC).", "Together these used 12 vCPU-minutes."]}}